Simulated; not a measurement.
{"formula": "Cs2InGaS4", "space_group": "Fddd", "property": "Bader charges", "method": {"name": "r²SCAN+rVV10, with Bader's analysis of the density", "program": "our DFT code", "known_error": "In our tests on over 100 crystals, our DFT code's and VASP's mean charges of an element differed by 0.01 e in the median, and by about 0.3 e at most, in perchlorates, where our DFT code's match a calculation with all the electrons."}, "notes": ["A Bader charge is not an oxidation state: in a salt it's usually smaller, and in an alloy it also counts how the atoms share the space.", "Our own script averages the atoms' charges, and gives any maximum of the density on a bond between two like atoms of a non-metal or metalloid to those atoms.", "The remaining notes are on the crystal's structure and ground state.", "The gap in r²SCAN+rVV10 is typically 20 to 30% too narrow, by our tests."], "values": {"mean_charges_e": {"Cs": 0.84, "In": 1.26, "Ga": 1.28, "S": -1.05}, "mean_basin_volumes_Å3": {"Cs": 39.9, "In": 18.3, "Ga": 12.4, "S": 36.0}}, "structure": {"origin_choice": 2, "cell": {"a": 6.13, "b": 13.618, "c": 24.413}, "sites": [["Cs", "16g", 0.125, 0.125, 0.303], ["In", "8a", 0.125, 0.125, 0.125], ["Ga", "8b", 0.125, 0.125, 0.625], ["S", "32h", 0.1056, 0.2801, 0.8226]], "relaxed_in": "r²SCAN+rVV10", "starting_structure": "a calculated one from the Alexandria database"}, "ground_state": {"method": "r²SCAN+rVV10", "program": "our DFT code", "energy_above_hull_meV_per_atom": 67, "magnetic_order": "none"}, "run_times": {"this_property": ["Our DFT code, r²SCAN+rVV10 single point with Bader charges (16 atoms, 80 k-points): 11 s on 16 vCPUs (AMD EPYC)."]}}